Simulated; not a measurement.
{"formula": "In3AsP2", "space_group": "Cc", "property": "second-order optical susceptibility", "method": {"name": "r²SCAN perturbation theory to third order, for the electrons at low frequency with the ions held, on the structure from r²SCAN+rVV10", "program": "The DFT code, with our own scripts for the figures over directions", "known_error": "In our tests on CdTe, ZnGeP₂, GaAs and ZnO, whose gaps in r²SCAN are under 1.5 eV, the largest entries were 1.2, 1.2, 1.35 and 3.2 times those measured with infrared light (ZnO's by Zu et al., arXiv:2304.14532), and a smaller entry was far rougher."}, "notes": ["The response has local fields but no excitons, and keeps r²SCAN's own gap, which is about 0.8 eV on its k-mesh, though a mesh can miss the band edges.", "d is half of χ⁽²⁾, in Voigt's notation with x along a, y along b and z normal to both. Symmetry, and Kleinman's at low frequency, gives the entries that aren't listed, and all change sign in the inverted crystal.", "A powder's d is Kurtz and Perry's root mean square over orientations, which ignores phase matching. The largest d is a size, without its sign."], "caution": "The crystal's structure or ground state is in some doubt; see the notes after the results.", "values": {"powder_d_pm_per_V": 88.3, "largest_d_with_pump_and_harmonic_polarised_alike_pm_per_V": 121, "light_polarised_for_that_d": "along z", "d_pm_per_V": {"d33": -121, "d12": -84.9, "d11": 84.8, "d32": 60.6, "d31": 60.5, "d13": -0.3}, "refractive_indices_for_light_polarised": {"at θ = 73° from z and φ = 0° from x": 3.238, "along b": 3.238, "at θ = 17° from z and φ = 180° from x": 3.239}, "miller_ratio_pm_per_V": 0.103}, "structure": {"cell": {"a": 7.286, "b": 12.624, "c": 7.284, "beta": 109.45}, "sites": [["In", "4a", 0, 0.083, 0], ["In", "4a", 0.0097, 0.2459, 0.5008], ["In", "4a", 0.0118, 0.4124, 0.0086], ["As", "4a", 0.3821, 0.0842, 0.1275], ["P", "4a", 0.3819, 0.2517, 0.6285], ["P", "4a", 0.3825, 0.417, 0.1282]], "relaxed_in": "r²SCAN+rVV10", "starting_structure": "a calculated one from the Alexandria database"}, "ground_state": {"method": "r²SCAN+rVV10", "program": "dft", "energy_above_hull_meV_per_atom": 2, "magnetic_order": "none"}, "notes_on_the_results": {"notes": ["Miller's ratio is the powder's d over the cube of the mean linear susceptibility. The run bounds its own numerical error at 0.11 pm/V in an entry of d.", "The remaining notes are on the crystal's structure and ground state.", "At its size, the gap in r²SCAN+rVV10 is typically 20 to 40% too narrow, by our tests, and can be under half the real one."]}, "run_times": {"this_property": ["r²SCAN DFPT Raman tensors and χ⁽²⁾ with their ground state (12 atoms, 4×4×4 k-mesh, 6×6×6 k-mesh for the density and further k-points of its own for the field's response): 35 min on 16 vCPUs (AMD EPYC)."]}}